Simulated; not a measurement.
{"formula": "Sc2Mn3Ir", "space_group": "C2/m", "property": "plasma frequency and Fermi velocity", "method": {"name": "r²SCAN", "program": "The DFT code and BoltzTraP2 26.3.1", "known_error": "In our tests on 28 metals, its plasma frequencies missed the measured ones by 13% in the median and were mostly too high, most of all in the magnets Fe and FeSn, at 1.7 and 2.6 times the measured."}, "notes": ["BoltzTraP2 interpolated the bands from 595 irreducible k-points. The sums over the Fermi surface are at 300 K, without spin–orbit coupling. The plasma frequency is Drude's, unscreened. All electrons are taken to have one mean free path λ, which isn't calculated. Correlations that make electrons heavier are left out.", "These are the figures of the magnetic order that is given, and can change much with that order.", "The remaining notes are on the crystal's structure and ground state.", "r²SCAN can give a metal moments that are too large, or that the real one lacks, and can choose the wrong order.", "r²SCAN's large moments on Mn made several metals' volumes over 5% too large in our tests."], "caution": "The crystal's structure or ground state is in some doubt; see the notes after the results.", "values": {"plasma_frequency_eV": 3.34, "rms_fermi_velocity_1e5_m_per_s": 3.1, "resistivity_times_mean_free_path_1e-16_ohm_m2": 14.8, "lowest_plasma_frequency_eV": 2.88, "highest_plasma_frequency_eV": 3.75, "resistivity_times_mean_free_path_along_best_axis_1e-16_ohm_m2": 10.8, "resistivity_times_mean_free_path_along_worst_axis_1e-16_ohm_m2": 22.4, "spin_polarisation_of_current_percent": 15}, "structure": {"cell": {"a": 8.618, "b": 5.236, "c": 5.213, "beta": 123.91}, "sites": [["Sc", "4i", 0.3739, 0, 0.6214], ["Mn", "2a", 0, 0, 0], ["Mn", "4e", 0.25, 0.25, 0], ["Ir", "2c", 0, 0, 0.5]], "relaxed_in": "r²SCAN", "starting_structure": "a calculated one from the Alexandria database"}, "ground_state": {"method": "r²SCAN", "program": "dft", "energy_above_hull_meV_per_atom": 0, "magnetic_order": "ferrimagnetic", "kind_of_order_is_decided_in_this_method": false}, "notes_on_the_results": {"notes": ["The plasma frequency is 3.75 eV at 3° from c, 3.34 along b and 2.88 at 3° from the normal to the bc plane, with a root mean square of 3.34.", "The resistivity times λ is 10.8 × 10⁻¹⁶ Ω m² at 3° from c, 15.4 along b and 22.4 at 3° from the normal to the bc plane, with a harmonic mean of 14.8.", "The mean plasma frequency is 2.54 eV for the majority spin and 2.17 eV for the minority spin, which add in squares. In these sums the two spins have 0.37 and 0.36 states per eV and atom, with root-mean-square velocities of 3.30 and 2.86 × 10⁵ m/s. With one relaxation time, the current's spin polarisation is 15%, in favour of the majority spin.", "The remaining notes are on the crystal's structure and ground state.", "The magnetic order is undecided, since most of the net moment is that of Mn spins, alone or in chains or layers, on which the other spins' couplings largely cancel, and no order was obtained that differs only in that these alternate.", "A non-collinear magnetic order, of which none was calculated, is likely to be lower.", "The starting and relaxed structures are both distorted forms of one more symmetric crystal, but about different axes of it. The given structure, and any values by direction, are those of one domain of that distortion. A mixture of domains, or warmth, could average the distortion out."]}, "run_times": {"this_property": ["r²SCAN single point with band energies, 3 runs (6 atoms, 10×10×10 k-mesh, spin-polarised): from 18 s (bands at 205 k-points) to 28 s (bands at 595 k-points) on 16 vCPUs (AMD EPYC), summing to 73 s.", "BoltzTraP2, band interpolation and Boltzmann transport, 2 runs (6 atoms, 13 bands): 6 s (205 irreducible k-points) and 8 s (595 irreducible k-points) on 4 vCPUs (AMD EPYC).", "Together these used 20 vCPU-minutes."]}}